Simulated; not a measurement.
{"formula": "Co3(SeO3)3·H2O", "space_group": "P-1", "property": "a calculation that gave no result", "of": {"calculation": "magnetocrystalline anisotropy", "settings": {"functional": "r2SCAN", "self-consistent": false}}, "method": {"name": "magnetocrystalline anisotropy, for the crystal as relaxed in r²SCAN+U (U = 2.3 eV on Co)", "program": "dft"}, "notes": ["The remaining notes are on the crystal's structure and ground state.", "In our tests on oxides, the gap in r²SCAN with a U missed measured ones by 0.5 eV on average, and was about as often too wide as too narrow.", "r²SCAN+U can choose the wrong magnetic order, or give one to a crystal that really has none."], "structure": {"cell": {"a": 8.121, "b": 8.27, "c": 8.54, "alpha": 69.28, "beta": 62.95, "gamma": 67.54}, "sites": [["Co", "1a", 0, 0, 0], ["Co", "1h", 0.5, 0.5, 0.5], ["Co", "2i", 0.1538, 0.5368, 0.2978], ["Co", "2i", 0.2168, 0.3559, 0.8896], ["H", "2i", 0.4455, 0.3084, 0.0999], ["H", "2i", 0.4612, 0.6238, 0.814], ["Se", "2i", 0.0675, 0.7324, 0.7375], ["Se", "2i", 0.2966, 0.1694, 0.5629], ["Se", "2i", 0.3248, 0.8283, 0.2007], ["O", "2i", 0.0354, 0.4457, 0.1735], ["O", "2i", 0.0463, 0.195, 0.065], ["O", "2i", 0.0976, 0.3269, 0.5269], ["O", "2i", 0.1968, 0.7861, 0.1138], ["O", "2i", 0.2091, 0.0203, 0.7475], ["O", "2i", 0.2884, 0.6027, 0.7427], ["O", "2i", 0.3102, 0.6395, 0.3731], ["O", "2i", 0.3661, 0.2886, 0.6425], ["O", "2i", 0.4181, 0.3721, 0.1913], ["O", "2i", 0.4487, 0.2259, 0.9538]], "relaxed_in": "r²SCAN+U (U = 2.3 eV on Co)", "starting_structure": "a measured one from the Crystallography Open Database"}, "ground_state": {"method": "r²SCAN+U", "program": "dft", "energy_above_hull_meV_per_atom": 0, "magnetic_order": "antiferromagnetic"}, "notes_on_the_results": {"notes": ["The anisotropy is not settled, since the spins' response to spin–orbit coupling comes out unstable. An unstable response may be the method's fault, or the calculated collinear order may be no minimum."]}, "run_times": {"this_calculation": ["r²SCAN single point with force-theorem magnetic anisotropy, stopped by an error, 3 runs (72 atoms, 12 k-points, spin-polarised): 7.6 to 22 min each on 16 vCPUs (AMD EPYC), summing to 38 min."]}}